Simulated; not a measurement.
{"formula": "SrCuInS3", "space_group": "P2_1/m", "property": "point defect", "of": {"defect": "Cu vacancy"}, "method": {"name": "HSE06 supercell at one k-point, with the atoms held where r²SCAN left them after a search in PBEsol, and corrected for its size", "program": "VASP 6.6.1, with our DFT code for the band gap and the permittivities, and pydefect 0.10.1 for the correction"}, "notes": ["Charges from +1 to −1 were calculated, in a supercell of 48 atoms whose images lie 10.2 Å apart. There, at one mean-value k-point, away from Γ, VASP relaxed seven defect structures with PBEsol, and then, with r²SCAN, the best at each charge that the defect held. A relaxation stops, often at its first step in the second functional, once it is predicted to gain under 4 meV more in the first or 8 meV in the second, and that gain is counted. One that runs out of steps may have up to 50 meV left. The size correction (after Kumagai and Oba) uses a static permittivity of 12 to 21 by axis.", "The remaining notes are on the crystal's structure and ground state.", "r²SCAN puts Cu's and Ag's filled d levels too high, so such a compound's gap is typically 0.6 to 1.1 eV too narrow, and can close."], "caution": "Some of these results are doubtful; see the notes after them.", "values": {"host_band_gap_eV": 1.67, "stable_charges": [0, -1], "transition_levels": [{"charges": "0/-1", "above_valence_band_eV": null, "below_conduction_band_eV": null}]}, "structure": {"cell": {"a": 8.117, "b": 3.914, "c": 8.478, "beta": 104.28}, "sites": [["Sr", "2e", 0.1881, 0.25, 0.2435], ["Cu", "2e", 0.0696, 0.25, 0.5795], ["In", "2e", 0.667, 0.25, 0.1561], ["S", "2e", 0.1117, 0.25, 0.8631], ["S", "2e", 0.56, 0.25, 0.8422], ["S", "2e", 0.7754, 0.25, 0.4702]], "relaxed_in": "r²SCAN", "starting_structure": "a calculated one from the Open Quantum Materials Database"}, "ground_state": {"method": "r²SCAN", "program": "our DFT code", "energy_above_hull_meV_per_atom": 48, "magnetic_order": "none"}, "notes_on_the_results": {"notes": ["VASP then ran HSE06 on two of the defect's structures and on the perfect cell, with the atoms held. Those are the states that were stable in r²SCAN or might become so, and the hybrid hasn't tested any other charge. The valence-band top is the perfect cell's highest level, moved by r²SCAN's step from its k-point to the true top, and the gap of 1.7 eV is HSE06's by our DFT code.", "A carrier is widely spread in the hybrid. In so small a cell its exchange with itself and the size correction then make its level too deep, so that isn't settled. In our tests such acceptors came out 0.15 to 0.35 eV deeper than measured.", "As the Fermi level rises through the gap, the defect's charge goes from 0 to −1. (0/−1) isn't settled, and came out 0.18 eV above the valence-band top and 1.48 eV below the conduction-band bottom. No positive state was found to be stable in the gap.", "Counting from the valence-band top, the study from r²SCAN's energies, in the same gap, has (0/−1) not settled.", "At a charge of −1, its 4 nearest S (at first 2.34 to 2.42 Å away) move by up to 0.1 Å outwards and 0.1 Å inwards, and its 2 nearest Cu (at first 2.48 Å away) move about 0.15 Å inwards. At a charge of 0, with one unpaired electron and 75% of the atoms' spin on five Cu and three S, its 4 nearest S (at first 2.34 to 2.42 Å away) move by up to 0.2 Å outwards and 0.1 Å inwards, and its 2 nearest Cu (at first 2.48 Å away) move about 0.15 Å inwards.", "At a charge of 0 a carrier has a wide orbital, which in so small a cell gains up to 0.13 eV too much by exchange with itself, so it may be bound that much less. At a charge of 0 the structure wasn't relaxed in the hybrid, and may spread the hole too far in so polar a crystal, so its level may be deeper."], "on_the_method": {"known_error": "This sort of defect wasn't checked systematically, but donors' levels deeper than 0.1 eV were 0.3 eV from measured ones on average, and anion vacancies' 0.5 eV."}}, "run_times": {"this_property": ["Our DFT code, r²SCAN single point (12 atoms, 36 k-points): 11 s on 4 vCPUs (Intel Xeon).", "Our DFT code, HSE06 single point with band energies (12 atoms, 70 k-points, bands at 1 k-point): 97 s on 16 vCPUs (AMD EPYC).", "Our DFT code, r²SCAN single point with band energies (12 atoms, 72 k-points, bands at 4 k-points): 20 s on 4 vCPUs (Intel Xeon).", "Our DFT code, r²SCAN DFPT Γ-point phonons, permittivity and Born charges with their ground state (12 atoms, 80 k-points, further k-points of its own for the field's response): 91 s on 16 vCPUs (Intel Xeon).", "pydefect, finite-size charge corrections, 11 runs: 2 to 3 s each on 4 vCPUs, summing to 23 s.", "Its runs, timed or not, include those on the perfect crystal, and the semilocal search for the defect's structures."]}}